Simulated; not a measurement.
{"formula": "AgAlGeSe4", "space_group": "I-4", "property": "lattice thermal conductivity", "of": {"temperature_K": 300}, "method": {"name": "the phonons' Boltzmann equation with three-phonon, four-phonon and isotope scattering, and wave-like tunnelling between branches, on forces from r²SCAN+rVV10", "program": "The DFT code, phono3py 4.13 and FourPhonon 1.3, with our own scripts for the force constants", "known_error": "In our test of r²SCAN near 300 K on 44 crystals that are bonded in three dimensions, it lay typically 13% above single crystals' measured values and 50% above polycrystals', and one in ten was off by a factor of 2."}, "notes": ["The crystal is taken as perfectly ordered, and any mixing of its elements on one kind of site, as in a solid solution, would usually lower the conductivity, and greatly if their masses differ widely.", "The conductivity is a mean over directions, for the perfect lattice as it is at 0 K, whether or not that survives to this temperature.", "The force constants were fitted to the forces in 206 randomly displaced supercells, with Born charges found by perturbation theory with r²SCAN.", "The strongest bonds set the cubic forces' share, which says little of a loosely held atom.", "The carriers' medians are weighted by the heat that each mode carries, and that of the free path needn't be the product of the other two. These medians follow whichever modes still carry the heat, so more scattering can raise them.", "Branches are counted from the lowest at each wavevector.", "The phonons' mesh has 1,694 wavevectors, and a listed mode's share of the heat is that of all its equivalent wavevectors together. The modes nearest Γ also stand for the longer waves that the mesh misses, so their shares, and those of the lowest frequencies, depend on the mesh. The four-phonon rates are sampled at random, so the lifetime and share of a mode that is scattered mostly that way can be far off.", "Tunnelling between branches is in the conductivity, and is left out of the shares of the heat and of the medians.", "Wavevectors q are in the reciprocal axes of the conventional cell.", "The remaining notes are on the crystal's structure and ground state.", "r²SCAN+rVV10 puts Cu's and Ag's filled d levels too high, so such a compound's gap is typically 0.6 to 1.1 eV too narrow, and can close."], "values": {"conductivity_W_per_m_K": 2.2, "conductivity_by_axis_W_per_m_K": {"a": 2.2, "b": 2.2, "c": 2.2}, "isotopically_pure_conductivity_W_per_m_K": 2.2, "conductivity_in_100_nm_grains_W_per_m_K": 1.3, "conductivity_by_axis_within_one_100_nm_grain_W_per_m_K": {"a": 1.3, "b": 1.3, "c": 1.4}, "frequency_below_which_heat_is_carried_in_100_nm_grains_cm-1": {"50%": 36, "90%": 89}, "percent_of_heat_by_the_lowest_three_branches_in_100_nm_grains": 73, "lattice_thermal_diffusivity_mm2_per_s": 1.4, "isochoric_heat_capacity_MJ_per_m3_K": 1.55, "heat_carriers": {"median_free_path_nm": 57, "median_speed_km_per_s": 1.8, "median_lifetime_ps": 29, "percent_of_heat_capacity_that_carries_half_the_heat": 0.6}, "frequency_below_which_heat_is_carried_cm-1": {"50%": 26, "90%": 71}, "percent_of_heat_by_frequency_cm-1": {"0 to 20": 32, "20 to 30": 24, "30 to 40": 19, "40 to 50": 7, "50 to 60": 5, "60 to 70": 4, "70 to 80": 3, "80 to 90": 1, "90 to 100": 1, "over 100": 4}, "percent_of_heat_by_branch": {"1": 36, "2": 25, "3": 22, "4": 4, "5": 3, "6": 4, "7 to 21": 6}, "modes_that_carry_the_most_heat": [{"branch": 1, "at": "q = (1/11, 0, 0)", "equivalent_wavevectors": 4, "frequency_cm-1": 11, "speed_km_per_s": 2.0, "lifetime_ps": 200, "percent_of_heat": 4.5}, {"branch": 3, "at": "q = (1/11, 0, 0)", "equivalent_wavevectors": 4, "frequency_cm-1": 18, "speed_km_per_s": 3.3, "lifetime_ps": 78, "percent_of_heat": 4.3}, {"branch": 1, "at": "q = (1/11, 0, 1/7)", "equivalent_wavevectors": 8, "frequency_cm-1": 10, "speed_km_per_s": 1.5, "lifetime_ps": 180, "percent_of_heat": 3.4}, {"branch": 3, "at": "q = (1/11, 0, 1/7)", "equivalent_wavevectors": 8, "frequency_cm-1": 26, "speed_km_per_s": 3.5, "lifetime_ps": 31, "percent_of_heat": 3.2}, {"branch": 3, "at": "q = (0, 0, 1/7)", "equivalent_wavevectors": 2, "frequency_cm-1": 15, "speed_km_per_s": 3.3, "lifetime_ps": 130, "percent_of_heat": 3.0}, {"branch": 2, "at": "q = (1/11, 0, 0)", "equivalent_wavevectors": 4, "frequency_cm-1": 12, "speed_km_per_s": 2.3, "lifetime_ps": 97, "percent_of_heat": 2.7}, {"branch": 1, "at": "q = (1/11, 1/11, 1/7)", "equivalent_wavevectors": 8, "frequency_cm-1": 15, "speed_km_per_s": 2.0, "lifetime_ps": 77, "percent_of_heat": 2.4}, {"branch": 2, "at": "q = (1/11, 0, 1/7)", "equivalent_wavevectors": 8, "frequency_cm-1": 16, "speed_km_per_s": 2.2, "lifetime_ps": 57, "percent_of_heat": 2.3}], "heat_capacity_weighted_anharmonic_linewidth_percent_of_frequency": 1.9, "cubic_forces_at_classical_thermal_displacements_percent_of_harmonic": 19, "four_phonon_percent_of_heat_carrying_phonons_scattering": 15, "tunnelling_percent_of_conductivity": 3}, "structure": {"cell": {"a": 5.79, "c": 10.365}, "sites": [["Ag", "2a", 0, 0, 0], ["Al", "2c", 0, 0.5, 0.25], ["Ge", "2b", 0, 0, 0.5], ["Se", "8g", 0.223, 0.2377, 0.6389]], "relaxed_in": "r²SCAN+rVV10", "starting_structure": "a calculated one, made by putting other elements into a structure from the Materials Project or the Crystallography Open Database and relaxing it with the learned potential PET-OMat"}, "ground_state": {"method": "r²SCAN+rVV10", "program": "dft", "energy_above_hull_meV_per_atom": 0, "magnetic_order": "none"}, "notes_on_the_results": {"notes": ["The conductivity would be 19% higher without four-phonon scattering, and unchanged in the relaxation-time approximation.", "Our own correction for the longest sound waves, which phono3py's mesh samples poorly, gives 13% of the conductivity.", "The grains' walls are taken to scatter every phonon. The conductivity in grains includes 0.07 W/(m K) of tunnelling, which was calculated again with the walls' scattering added to the modes' widths. The values by axis within one grain include tunnelling.", "Tunnelling isn't calculated again for the mean values without four-phonon scattering and with one isotope of each element, but is held at 0.07 W/(m K).", "By the fitted force constants, the lowest optical mode at Γ is 51 cm⁻¹, moving the atoms mostly perpendicular to c, with 50% of its kinetic energy on Se and 44% on Ag; and the lowest mode of the waves that double the cell, at q = (1/2, 0, 1/2), is 37 cm⁻¹, with 51% of its kinetic energy on Se, 34% on Ag and 10% on Ge. Under 40 cm⁻¹ the fit can be off by tens of cm⁻¹, and can hide a weak instability. A mode can be low because its atoms are heavy, so these shares needn't show which atom is held most loosely.", "A separate calculation of its harmonic spectrum, by frozen waves, found no imaginary mode at its own wavevectors."]}, "run_times": {"this_property": ["Drawing of randomly displaced supercells: 1 s on 4 vCPUs (Intel Xeon).", "r²SCAN+rVV10 single point, 162 runs: from 9 s (21 atoms, 9 k-points) to 2.0 min (35 atoms, 9 k-points) on 4 vCPUs, summing to 71 min.", "r²SCAN+rVV10 single point, 48 runs: from 6 s (35 atoms, 6 k-points) to 22 s (35 atoms, 9 k-points) on 16 vCPUs, summing to 9.0 min.", "r²SCAN DFPT permittivity and Born charges with their ground state (7 atoms, 5×5×5 k-mesh, further k-points of its own for the field's response): 2.6 min on 4 vCPUs (Intel Xeon Platinum 8488C).", "phono3py and FourPhonon, phonon Boltzmann transport with three-phonon scattering and randomly sampled four-phonon processes, after a fit of force constants to given forces (7 atoms, 1,694 three-phonon q-points): 4.8 min on 16 vCPUs (AMD EPYC).", "Together these used 8.6 vCPU-hours."]}}